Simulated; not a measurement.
{"what": "The passage of one Ag atom through monolayer 1H-MoS₂ with one S vacancy in the upper face, at 2% biaxial tension.", "series": ["Metals through monolayer 1H-MoS₂ with one S vacancy in the upper face, at 2% biaxial tension (the metal changes)", "Ag through monolayer 1H-MoS₂ with one S vacancy in the upper face, under biaxial tension (the strain changes)"], "method": "Plane-wave PAW DFT in our DFT code, with a smooth cutoff about 450 eV, Gaussian smearing of 0.01 eV, a dipole correction and a search for lower electronic states at each minimum and top. Structures, and every value that names no other method, are from r²SCAN+rVV10 on Γ alone, at its own lattice constant. The values of HSE06+rVV10, rev-vdW-DF2, RPBE are single points at those structures, and not their own minima or saddles. HSE06's rVV10 has our DFT code's own fitted damping. RPBE has no dispersion. Each value under energies includes the change that r²SCAN+rVV10 gave on a Γ-centred 3×3 k-mesh. The periodic cell is neutral, with one guest, and the sheet free-standing, with no substrate, metal film or field. Energies are static, with no zero-point or thermal terms, and with collinear spin and no spin–orbit coupling.", "search": "The learned potential PET-MAD-S 1.6 proposed the structures: it dropped the atom on up to ten spots of each face (or of one, where they're alike) and put it at 16 random places in the sheet, all within 2.5 Å of the defect's middle, and relaxed 14 ways through, of which 1 had its minima relaxed in DFT. The minima and tops given here were then relaxed in r²SCAN+rVV10, with every atom free and the cell fixed, the tops by a climbing elastic band. The atom was also dropped into the widest channel in r²SCAN+rVV10 itself. The path is the lowest over all those hops, which may be joined through copies by symmetry. Hops that looked far lower than the highest weren't climbed. No path was tried on which the atom stays behind in place of one of the sheet's, so a lower route may exist.", "lab_check": "The barriers are unchecked, as we found no measured one for a metal's passage through a known opening. Against related measurements, mostly on supported sheets or bulk crystals, r²SCAN+rVV10 missed two of our marks. Taking a top under the free atom's energy plus 0.3 eV as passable, it gave 4 of 5 reported outcomes (3 of them inferred with DFT's help), but not the only one that was blocked, Au at bilayer silica. For K on graphene it gave a binding 46% (0.46 eV) stronger, and a height just over 7% lower, than those on graphite, against marks of 25% and 7%. It met our marks on 6 bond lengths in graphene's holes (1.2% off on average; 4 are EXAFS fits of N-doped carbon powders) and on adatoms' sites and magnetism (5 of 6 right, but not Co's site).", "known_errors": "The search can miss a lower path or minimum. A second one, with other random starts and twice the effort, moved 5 of 58 random cases' barriers by over 0.1 eV: one down by 0.4 eV (53%), and four up by 8 to 14%. Another learned potential led DFT to a barrier over 0.1 eV lower in 2 of 27 (by 4 to 5%), and to such a deeper minimum in 1 of 28 (by 7% of its binding). Cells about twice as large moved 10 barriers by 0.05 eV on average (1.5% of their mean, but 45% of the smallest), and their binding energies by up to 7%, though the cases that depend most on the k-mesh weren't among them. In 4 cases VASP, on the same structures, differed by up to 0.02 eV in the barrier (at most 8%) and up to 0.13 eV in the binding energy (29% of that one).", "definitions": "A minimum counts if the guest has pulled none of the sheet's atoms from its place and lies within 3.3 Å of the defect's axis, or else only where no other was found. A landing is the lowest such one that an atom dropped from that side relaxed into, which can lie within the sheet, or at which the proposed paths stopped at over 2.1 Å from the middle on that side, if the way from there has the same top. A barrier is the path's top over that landing, so it leaves out the energy to get away again afterwards. The binding energy is the free atom's and the empty sheet's, less that of the deepest minimum that counts, which needn't lie on the path. A height is over the sheet's middle plane, as that lies about the atom. The solid metal is fcc Ag.", "empty_sheet": {"cell": "Mo27S53", "unstrained_lattice_constant_A": 3.172, "faces_are_alike": false, "widest_straight_channel_radius_to_the_nuclei_A": 1.81, "cell_moment_muB": {"r²SCAN+rVV10": 0.0, "HSE06+rVV10": 0.0, "rev-vdW-DF2": 0.0, "RPBE": 0.0}, "highest_filled_and_lowest_empty_level_from_the_upper_vacuum_eV": {"r²SCAN+rVV10": [-5.96, -4.96], "HSE06+rVV10": [-6.25, -4.8]}, "about": "This is the lowest form that was found from starts near the plain cut. One whose atoms have hopped to other sites could be lower.", "largest_move_as_the_opening_relaxed_A": 0.09}, "free_atom_moment_muB": {"r²SCAN+rVV10": 1.0, "HSE06+rVV10": 1.0, "rev-vdW-DF2": 1.0, "RPBE": 1.0}, "energies": {"barrier_from_above_eV": {"r²SCAN+rVV10": 4.99, "HSE06+rVV10": 4.66, "rev-vdW-DF2": 5.02, "RPBE": 5.12}, "barrier_from_below_eV": {"r²SCAN+rVV10": 3.57, "HSE06+rVV10": 3.32, "rev-vdW-DF2": 3.54, "RPBE": 3.88}, "binding_energy_eV": {"r²SCAN+rVV10": 2.86, "HSE06+rVV10": 2.92, "rev-vdW-DF2": 2.46, "RPBE": 1.67}, "top_over_the_free_atom_eV": {"r²SCAN+rVV10": 2.13, "HSE06+rVV10": 1.74, "rev-vdW-DF2": 2.56, "RPBE": 3.45}, "deepest_minimum_over_the_solid_metal_eV": {"r²SCAN+rVV10": 0.3}, "top_over_the_solid_metal_eV": {"r²SCAN+rVV10": 5.3}, "deepest_minimum_over_an_adatom_on_the_perfect_sheet_eV": {"r²SCAN+rVV10": -1.97, "HSE06+rVV10": -2.1, "rev-vdW-DF2": -1.79, "RPBE": -1.58}, "top_over_an_adatom_on_the_perfect_sheet_eV": {"r²SCAN+rVV10": 3.03, "HSE06+rVV10": 2.56, "rev-vdW-DF2": 3.23, "RPBE": 3.54}}, "agreement": {"barrier_from_above": "The 4 functionals span 0.46 eV (9% of r²SCAN+rVV10's value), and agree on the sign.", "binding_energy": "The 4 functionals span 1.25 eV (44% of r²SCAN+rVV10's value), and agree on the sign.", "top_over_the_free_atom": "The 4 functionals span 1.71 eV (80% of r²SCAN+rVV10's value), and agree on the sign."}, "rates": {"about": "log₁₀ of the passages a second of an atom at the upper landing, by Arrhenius's law with an assumed, and not calculated, attempt frequency of 10¹³ per second. It leaves out getting away on the far side, and the atom's leaving by easier ways.", "at_100_C": {"r²SCAN+rVV10": -54.4, "HSE06+rVV10": -49.9, "rev-vdW-DF2": -54.8, "RPBE": -56.2, "spread_in_decades": 6.2}, "at_400_C": {"r²SCAN+rVV10": -24.4, "HSE06+rVV10": -21.9, "rev-vdW-DF2": -24.6, "RPBE": -25.3, "spread_in_decades": 3.4}}, "landing_from_above": {"height_A": 2.03, "nearest_neighbours_A": {"Mo": [2.79, 2.81, 2.82]}, "guest_hirshfeld_moment_muB": 0.06, "guest_bader_charge_e": 0.1, "largest_move_of_a_sheet_atom_A": 0.1, "cell_moment_muB": {"r²SCAN+rVV10": 1.0, "HSE06+rVV10": 1.0, "rev-vdW-DF2": 1.0, "RPBE": 1.0}, "highest_filled_and_lowest_empty_level_from_the_upper_vacuum_eV": {"r²SCAN+rVV10": [-5.21, -4.87], "HSE06+rVV10": [-5.63, -4.74]}}, "landing_from_below": {"height_A": -3.36, "nearest_neighbours_A": {"S": [2.6, 2.63, 2.63]}, "guest_hirshfeld_moment_muB": 0.0, "guest_bader_charge_e": 0.55, "largest_move_of_a_sheet_atom_A": 0.09, "cell_moment_muB": {"r²SCAN+rVV10": 1.0, "HSE06+rVV10": 1.0, "rev-vdW-DF2": 1.0, "RPBE": 1.0}, "highest_filled_and_lowest_empty_level_from_the_upper_vacuum_eV": {"r²SCAN+rVV10": [-5.48, -4.85], "HSE06+rVV10": [-6.0, -4.72]}}, "top_of_the_path": {"height_A": -1.69, "nearest_neighbours_A": {"S": [2.26, 2.4, 2.64], "Mo": [2.67]}, "guest_hirshfeld_moment_muB": 0.01, "guest_bader_charge_e": 0.29, "sheet_bonds_opened": ["Mo–S from 2.38 to 4.68 Å"], "sheet_bonds_made": ["Mo–S from 4.10 to 2.59 Å", "Mo–S from 4.06 to 2.55 Å"], "largest_move_of_a_sheet_atom_A": 1.49, "cell_moment_muB": {"r²SCAN+rVV10": 1.0, "HSE06+rVV10": 1.0, "rev-vdW-DF2": 1.0, "RPBE": 1.0}, "highest_filled_and_lowest_empty_level_from_the_upper_vacuum_eV": {"r²SCAN+rVV10": [-5.55, -5.09], "HSE06+rVV10": [-5.91, -4.94]}, "energy_of_bending_the_sheet_alone_eV": 4.96}, "path": {"about": "From above to below, in r²SCAN+rVV10, without the finer mesh. Energies count from the landing from above, and the images' include the smearing's entropy.", "steps": [{"minimum_eV": 0.0, "height_A": 2.03, "nearest_neighbours_A": {"Mo": [2.79, 2.81, 2.82]}}, {"hop": "climbed", "top_eV": 4.84, "images_height_A": [2.03, 1.83, 1.58, 1.46, 1.1, 0.47, -0.24, -0.79], "images_eV": [0.0, 0.67, 2.7, 3.31, 3.69, 4.38, 4.84, 4.76], "images_cell_moment_muB": [1.0, 1.0, 1.0, 1.0, 1.0, 1.0, 1.0, 1.0]}, {"minimum_eV": 4.76, "height_A": -0.79, "nearest_neighbours_A": {"S": [2.3, 2.65], "Mo": [2.51, 2.85, 2.86]}}, {"hop": "climbed", "top_eV": 4.95, "images_height_A": [-0.79, -1.69, -2.44, -2.91, -3.01, -3.07, -3.22, -3.4, -3.36], "images_eV": [4.76, 4.95, 4.7, 4.26, 3.69, 2.68, 1.42, 1.49, 1.43], "images_cell_moment_muB": [1.0, 1.0, 1.0, 1.0, 1.0, 1.0, 1.0, 1.0, 1.0], "its_dips_relaxed": [{"minimum_eV": 1.42, "height_A": -3.23, "nearest_neighbours_A": {"S": [2.55, 2.58, 2.6], "Mo": [3.2]}}]}, {"minimum_eV": 1.43, "height_A": -3.36, "nearest_neighbours_A": {"S": [2.6, 2.63, 2.63]}}], "crosses_this_far_from_the_axis_A": 1.0}, "structures": {"about": "Cartesian positions in Å, from r²SCAN+rVV10, of the guest and of 24 of the sheet's atoms about its way.", "cell": [[14.561, 8.407, 0.0], [-14.561, 8.407, 0.0], [0.0, 0.0, 17.0]], "empty": ["Mo 3.20 -1.85 -0.03", "Mo 1.58 0.91 -0.06", "S 3.15 0.00 1.51", "S 3.22 0.02 -1.57", "Mo 4.84 0.94 0.00", "Mo -1.58 0.91 -0.06", "S 0.00 0.00 -1.59", "S -1.57 2.73 1.51", "S -1.63 2.78 -1.57", "Mo 0.00 3.70 -0.03", "S 1.57 2.73 1.51", "S 1.63 2.78 -1.57", "Mo 3.23 3.72 0.00", "S 4.84 2.80 1.55", "S 4.86 2.80 -1.52", "Mo -3.20 -1.85 -0.03", "S -1.58 -2.73 1.51", "S -1.59 -2.80 -1.57", "Mo 1.61 -4.66 0.00", "Mo 0.00 -1.82 -0.06", "S 1.58 -2.73 1.51", "S 1.59 -2.80 -1.57", "S -3.15 0.00 1.51", "S -3.22 0.02 -1.57"], "landing_from_above": ["Ag 0.04 -0.01 2.01", "Mo 3.22 -1.86 -0.01", "Mo 1.64 0.99 -0.08", "S 3.18 0.02 1.51", "S 3.26 0.00 -1.57", "Mo 4.85 0.94 0.00", "Mo -1.61 0.92 -0.03", "S 0.01 0.00 -1.53", "S -1.58 2.76 1.53", "S -1.63 2.79 -1.55", "Mo 0.00 3.72 -0.02", "S 1.60 2.79 1.52", "S 1.63 2.84 -1.59", "Mo 3.23 3.75 -0.01", "S 4.85 2.81 1.53", "S 4.86 2.81 -1.53", "Mo -3.22 -1.86 -0.02", "S -1.62 -2.78 1.52", "S -1.63 -2.83 -1.58", "Mo 1.61 -4.67 0.00", "Mo -0.04 -1.91 -0.07", "S 1.57 -2.76 1.51", "S 1.62 -2.81 -1.56", "S -3.18 -0.02 1.53", "S -3.23 0.01 -1.56"], "landing_from_below": ["Ag 1.60 -0.92 -3.39", "Mo 3.23 -1.86 -0.01", "Mo 1.61 0.99 -0.07", "S 3.17 0.02 1.49", "S 3.24 0.00 -1.56", "Mo 4.86 0.94 -0.01", "Mo -1.60 0.93 -0.07", "S 0.02 -0.01 -1.54", "S -1.57 2.74 1.51", "S -1.63 2.80 -1.57", "Mo 0.00 3.72 -0.02", "S 1.58 2.77 1.53", "S 1.63 2.83 -1.58", "Mo 3.23 3.74 0.00", "S 4.85 2.80 1.54", "S 4.86 2.82 -1.53", "Mo -3.22 -1.86 -0.02", "S -1.61 -2.75 1.53", "S -1.63 -2.83 -1.58", "Mo 1.61 -4.68 -0.01", "Mo -0.05 -1.89 -0.07", "S 1.57 -2.76 1.49", "S 1.62 -2.81 -1.57", "S -3.16 0.00 1.51", "S -3.24 0.01 -1.57"], "top_of_the_path": ["Ag 1.32 0.50 -1.82", "Mo 3.30 -1.94 -0.07", "Mo 2.87 1.67 0.01", "S 3.38 -0.12 1.52", "S 3.63 -0.12 -1.63", "Mo 5.18 0.69 0.06", "Mo -1.81 0.78 -0.30", "S -0.74 -0.37 -2.16", "S -1.55 2.58 1.38", "S -1.60 2.81 -1.63", "Mo -0.02 3.80 -0.02", "S 1.61 2.98 1.56", "S 1.67 3.10 -1.58", "Mo 3.17 4.15 0.06", "S 4.68 2.71 1.54", "S 4.70 2.72 -1.40", "Mo -3.35 -1.93 -0.10", "S -1.64 -2.71 1.39", "S -1.83 -3.00 -1.70", "Mo 1.59 -4.61 -0.05", "Mo -0.22 -1.93 -0.37", "S 1.45 -2.61 1.34", "S 1.63 -2.82 -1.67", "S -3.21 -0.08 1.43", "S -3.52 -0.07 -1.67"]}, "run_times": ["relaxation with r²SCAN+rVV10 in our DFT code (3 atoms): 6 s on 8 vCPUs (AMD EPYC).", "starting structures, relaxed by the learned potential PET-MAD-S 1.6 (80 atoms): 47 s on 4 vCPUs (AMD EPYC).", "r²SCAN+rVV10 relaxations in our DFT code, with searches for lower electronic states, 23 runs (80 to 81 atoms): 99 to 900 s each on 16 vCPUs (AMD EPYC, Intel Xeon).", "a search for resting places and paths, by the learned potential PET-MAD-S 1.6 (81 atoms): 975 s on 8 vCPUs (Intel Xeon).", "r²SCAN+rVV10 climbing elastic band in our DFT code, with a search for lower electronic states at its top, 2 runs (81 atoms): 2,189 to 2,261 s each on 16 vCPUs (Intel Xeon).", "single points in our DFT code, with searches for lower electronic states, by r²SCAN+rVV10, rev-vdW-DF2, RPBE, 5 runs (1 to 81 atoms): 30 to 1,524 s each on 16 vCPUs (AMD EPYC, Intel Xeon).", "HSE06+rVV10 single point in our DFT code, started from r²SCAN+rVV10's, with searches for lower electronic states, 4 runs (1 to 81 atoms): 14 to 66 s each on one H100.", "single points in our DFT code, with searches for lower electronic states, by r²SCAN+rVV10 (80 atoms): 825 s on 16 vCPUs (Intel Xeon).", "HSE06+rVV10 single point in our DFT code, started from r²SCAN+rVV10's, with searches for lower electronic states (80 atoms): 61 s on one H200.", "r²SCAN+rVV10 relaxation of the solid metal in our DFT code (1 atoms): 7 s on 8 vCPUs (AMD EPYC)."]}